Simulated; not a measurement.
{"formula": "Cu3(PO4)2", "space_group": "P2_1/c", "property": "band gap", "method": {"name": "HSE06, without phonons or spin–orbit coupling", "program": "dft", "known_error": "In our tests on nine magnetic oxides of copper, HSE06's gap was always wider than the measured one, by 1.4 eV on average."}, "notes": ["Excitations within a partly filled d shell can absorb light far below this gap.", "Coordinates of k are in the reciprocal axes of the conventional cell.", "The remaining notes are on the crystal's structure and ground state.", "r²SCAN can choose the wrong magnetic order, or give one to a crystal that really has none."], "caution": "The crystal's structure or ground state is in some doubt; see the notes after the results.", "values": {"band_gap_eV": 3.86, "gap_type": "indirect", "valence_top_at": "zone-boundary point k = (0, 0.5, 0.5)", "conduction_bottom_at": "zone-boundary point k = (0.5, 0.5, −0.5)", "least_direct_gap_eV": 3.91, "least_direct_gap_at": "zone-boundary point k = (0.5, 0.5, −0.5)", "sizes_of_the_largest_moments_within_atomic_spheres_μB": {"Cu": 0.79}}, "measured": ["Measured on Cu3(PO4)2 (P-1): ordered moment 0.68 μB (for Cu)."], "structure": {"cell": {"a": 5.254, "b": 11.313, "c": 4.949, "beta": 111.72}, "sites": [["Cu", "2a", 0, 0, 0], ["Cu", "4e", 0.3684, 0.1576, 0.7389], ["P", "4e", 0.2432, 0.6165, 0.1121], ["O", "4e", 0.0148, 0.1847, 0.4233], ["O", "4e", 0.2381, 0.0005, 0.7821], ["O", "4e", 0.2791, 0.5836, 0.8246], ["O", "4e", 0.5033, 0.6838, 0.3103]], "relaxed_in": "r²SCAN", "starting_structure": "a guess, made by putting other elements into another crystal's structure, and relaxing or resizing it with learned potentials"}, "ground_state": {"method": "r²SCAN", "program": "dft", "energy_above_hull_meV_per_atom": 7, "band_gap_eV": 1.21, "magnetic_order": "antiferromagnetic", "kind_of_order_is_decided_in_this_method": false}, "notes_on_the_results": {"notes": ["The remaining notes are on the crystal's structure and ground state.", "The crystal lies 7 meV per atom above another structure of this formula, one from the Materials Project in space group P-1.", "The magnetic order is undecided, since the lowest states are too close to rank with confidence.", "The gap depends on the order: in r²SCAN and on the same k-points, another state, with a net moment of 1.0 μB per formula unit, has a gap that is 0.14 eV narrower."]}, "run_times": {"this_property": ["HSE06 single point with band energies (26 atoms, 24 k-points, bands at 6 k-points, spin-polarised): 77 s on 16 vCPUs (AMD EPYC)."]}}